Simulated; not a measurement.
{"subject": "Diffusion of one Mn adatom on bare GaN(10-10)", "series": ["Adatoms on bare GaN(10-10), in which the adatom changes", "Mn adatoms on bare faces of compounds and semiconductors, in which the substrate changes"], "substrate": "The cell has Ga₄₈N₄₈ and one adatom, in 10.85 × 10.35 Å at 118°, and is 24.6 Å high. The slab was cut from the bulk crystal, with 4 bilayers and a bare, relaxed back. The lowest 2 are held. Its lattice constants are r²SCAN+rVV10's. The clean slab was relaxed in each semilocal method, also from one random shake, which found nothing lower by over 0.02 eV.", "method": {"r²SCAN+rVV10": "Plane-wave PAW in the DFT code, with a cutoff of 510 eV (the middle of a smooth one), 2 × 2 k-points centred on Γ, Gaussian smearing of 0.01 eV extrapolated to zero, and a dipole correction. Spin is collinear, with a free moment. Each site and saddle is converged to 0.03 eV/Å on DFT's own forces, and each saddle's DFT curvature along its path is negative or nearly zero, unless a doubt says otherwise. Forces had an SCF tolerance of 1e-6 eV an atom, which is looser than the default. Each energy had the default, and the program's search for lower electronic states.", "rev-vdW-DF2": "Converged in the same way in the same cell, with a cutoff of 510 eV. r²SCAN+rVV10's points didn't give its barriers, so it had a search of its own, from those paths.", "PBEsol": "Converged in the same way in the same cell, with a cutoff of 510 eV. r²SCAN+rVV10's points didn't give its barriers, so it had a search of its own, from those paths.", "HSE06+D3(BJ)": "Single points on r²SCAN+rVV10's structures, at 510 eV, with the search for lower electronic states. D3 has its published weights, under which its coefficients can jump along a path, so the barriers are HSE06's without it. Only each route's highest saddle was repeated.", "search": "The learned potential PET-OMat-S v1.0.0, corrected to this case's 99 r²SCAN+rVV10 points, proposed the structures. From 18 unlike places it found 3 sites and traced 7 paths between sites. Exchange with the surface's atoms isn't covered. Every energy here is DFT's, but which sites a saddle joins, and the stability of each point in other directions, rest on that corrected potential. Further rounds let routes stop at minima beneath the surface that lie above the lowest site, but DFT converged no lower route.", "left_out": "The energies have no zero-point or thermal part, and no spin–orbit coupling. The cell is neutral, and the surface has no defects but those named."}, "known_errors": ["Against 87 measured barriers on flat faces, mostly of metals, r²SCAN+rVV10's median error is 26% (0.08 eV), more often too high than too low, which misses our mark of 20%. Between cases that share an adatom or a substrate and differ by over 0.1 eV, it has the right order in 169 of 186 pairs, with a mean error of 47% of the mean difference. The measurements have errors too, and those of different laboratories sometimes differ severalfold. Only 9 of them aren't on metals (Ge(001), Si(001), TiO2(110), graphene), and there the median error is 31% (0.09 eV), or 26% in PBEsol.", "Against 26 measured adsorption energies of metal atoms, nearly all on metals, r²SCAN+rVV10's median error is 26% (0.53 eV; always guessing the measured median gives 15%), and it binds too strongly in 21. That misses our mark of 10%.", "A harder search from other starts, begun on another potential, was made for 19 random cases of this sort (4 slower ones, on the less symmetric faces above all, had not ended, and may do worse). It changed 1 of 18 barriers by over 0.03 eV (+0.12 eV), and 3 more had a value in only one of the searches. Rearranged structures are only met by chance, and it met one over 0.1 eV below the usual search's lowest in 4 of those cases. In one its lowest site was 0.1 eV (3%) lower.", "Thicker or wider slabs of this sort weren't tried with an adatom."], "meanings": "An adsorption energy is from the clean slab and the free atom, and is negative where the atom binds. A barrier for hopping is the highest saddle on the lowest route that was found from the adatom's lowest site to a copy of it, less that site's energy. A structure counts as rearranged, and not as a site, if an atom of the slab has left its place, or if the adatom lies over 2 Å below where it would touch the slab from above (by covalent radii).", "doubts": ["Some of these results are doubtful; see the notes after them."], "energies_eV": {"barrier for hopping, in the easiest direction": {"rev-vdW-DF2": 0.38, "PBEsol": 0.375}, "barrier for hopping, in any other direction": {"r²SCAN+rVV10": 1.479, "rev-vdW-DF2": 1.389, "PBEsol": 1.496, "HSE06": 1.348}, "adsorption energy": {"r²SCAN+rVV10": -2.509, "rev-vdW-DF2": -2.327, "PBEsol": -2.517, "HSE06+D3(BJ)": -2.239}, "adsorption energy in the rearranged structure": {"r²SCAN+rVV10": -3.111}}, "not_found": ["r²SCAN+rVV10 has no barrier for hopping in the easiest direction, as it didn't converge on a saddle at the top of the path."], "agreement_between_methods": ["The barrier for hopping spans 0.005 eV among these 2 methods, or 1% of their mean size.", "The adsorption energy spans 0.278 eV among these 4 methods, or 12% of their mean size.", "They agree on the sign of each energy that more than one of them gives."], "rates_per_second": {"about": "At 25, 100, 250 and 400 °C, for crossing one copy of that saddle from the site that its barrier counts from, by transition-state theory with no tunnelling or recrossing. The prefactors haven't been checked against measurements, and an error of 0.1 eV in a barrier changes a rate 49-fold at 25 °C and 5.6-fold at 400 °C.", "hopping, in the easiest direction": {"prefactor": "6.2e12, 7.8e12, 1.1e13, 1.4e13 (assumed to be kT/h, so these rates may be tenfold off or more)", "rev-vdW-DF2": "2.3e6, 5.7e7, 2.4e9, 2.0e10", "PBEsol": "2.8e6, 6.7e7, 2.7e9, 2.2e10", "fastest_over_slowest": "1.2, 1.2, 1.1, 1.1"}, "hopping, in any other direction": {"prefactor": "6.2e12, 7.8e12, 1.1e13, 1.4e13 (assumed to be kT/h, so these rates may be tenfold off or more)", "r²SCAN+rVV10": "6.2e-13, 8.2e-8, 6.2e-2, 1.2e2", "rev-vdW-DF2": "2.1e-11, 1.4e-6, 4.5e-1, 5.6e2", "PBEsol": "3.2e-13, 4.8e-8, 4.2e-2, 8.8e1", "HSE06": "1.0e-10, 4.8e-6, 1.1e0, 1.1e3", "fastest_over_slowest": "3.2e2, 1.0e2, 27, 13"}}, "routes_in_r²SCAN+rVV10": {"barrier for hopping, in any other direction": "The route runs across [1-210]. On the corrected potential the route has 3 moves, of 1.6, 1.3 and 3.9 Å, and advances by (2.5, -4.6) Å."}, "sites_and_saddles_in_r²SCAN+rVV10": {"lowest site": {"nearest_neighbours_A": "1 N at 2.02, 1 Ga at 2.58", "height_over_the_clean_slab's_outermost_atom_A": 1.67, "most_displaced_atom_of_the_slab": "Ga, by 0.43 Å", "adatom's_Bader_charge_e": 0.63, "adatom's_Hirshfeld_moment_muB": 4.97, "cell's_moment_muB": 5.0, "highest_filled_and_lowest_empty_level_at_the_sampled_k_points_from_the_vacuum_eV": {"r²SCAN+rVV10": [-4.69, -3.41], "HSE06+D3(BJ)": [-4.79, -2.9]}, "atoms_around_the_adatom_A": "Mn 0.00 0.00 0.00; N 0.57 -1.05 -1.62; Ga -1.00 1.85 -1.49; Ga 1.69 0.30 -2.54; Ga -1.17 -1.25 -2.54; N 0.72 1.97 -2.56; N -2.05 0.46 -2.56; Ga 1.44 -2.66 -1.93; N 3.34 0.46 -1.65; N -2.21 -2.55 -1.65"}, "saddle of the hop in another direction": {"energy_over_the_lowest_site_eV": 1.479, "nearest_neighbours_A": "1 Ga at 2.57", "height_over_the_clean_slab's_outermost_atom_A": 2.48, "most_displaced_atom_of_the_slab": "Ga, by 0.19 Å", "adatom's_Bader_charge_e": 0.41, "adatom's_Hirshfeld_moment_muB": 5.2, "cell's_moment_muB": 5.0, "highest_filled_and_lowest_empty_level_at_the_sampled_k_points_from_the_vacuum_eV": {"r²SCAN+rVV10": [-4.43, -2.95], "HSE06+D3(BJ)": [-4.69, -2.49]}, "adatom's_rough_share_of_the_motion_along_the_path": 0.97, "atoms_around_the_adatom_A": "Mn 0.00 0.00 0.00; Ga -0.17 0.30 -2.55; N -1.05 1.93 -2.46; N 1.58 0.40 -3.38; N -1.21 -1.12 -3.38; N 1.41 -2.61 -2.46"}, "other site 1": {"energy_over_the_lowest_site_eV": 0.19, "nearest_neighbours_A": "1 N at 2.04, 1 N at 2.27, 1 Ga at 2.51, 1 Ga at 2.73, 1 Ga at 2.90", "height_over_the_clean_slab's_outermost_atom_A": 1.54, "most_displaced_atom_of_the_slab": "Ga, by 0.41 Å", "adatom's_Bader_charge_e": 0.73, "adatom's_Hirshfeld_moment_muB": 4.84, "cell's_moment_muB": 5.0, "highest_filled_and_lowest_empty_level_at_the_sampled_k_points_from_the_vacuum_eV": {"r²SCAN+rVV10": [-4.3, -3.67]}, "atoms_around_the_adatom_A": "Mn 0.00 0.00 0.00; N 0.94 1.00 -1.51; N -1.66 -0.50 -1.46; Ga 1.92 -0.76 -1.42; Ga -0.67 0.80 -2.52; Ga -0.83 -2.16 -1.75; N 0.89 -2.07 -2.50; N -1.61 2.49 -2.46; Ga 2.11 2.26 -2.32; Ga -3.42 -0.74 -2.28"}, "rearranged structure": {"energy_over_the_lowest_site_eV": -0.603, "nearest_neighbours_A": "2 N at 2.01, 1 N at 2.02", "height_over_the_clean_slab's_outermost_atom_A": 0.04, "most_displaced_atom_of_the_slab": "Ga, by 3.29 Å, with its neighbours 1 N at 1.90 Å", "adatom's_Bader_charge_e": 1.29, "adatom's_Hirshfeld_moment_muB": 4.44, "cell's_moment_muB": 5.0, "highest_filled_and_lowest_empty_level_at_the_sampled_k_points_from_the_vacuum_eV": {"r²SCAN+rVV10": [-5.09, -3.63]}, "atoms_around_the_adatom_A": "Mn 0.00 0.00 0.00; N 1.76 0.20 -0.94; N -1.13 -1.37 -0.94; N -0.96 1.77 0.07; Ga -2.63 1.48 -0.88; Ga 0.19 3.01 -0.87; Ga 2.65 -1.51 -0.85; Ga -0.18 -3.04 -0.85; N 1.53 -2.81 -0.05; Ga -1.38 -0.76 -2.78; Ga 1.39 0.74 -2.78; Ga 2.74 1.65 -0.30; Ga -2.87 -1.39 -0.30; Ga -1.26 2.32 1.87; N -3.71 0.20 -0.01; N 1.85 3.22 -0.01; N -2.31 0.95 -2.75; N 0.46 2.46 -2.75; N 0.31 -0.57 -3.69"}}, "in_the_other_searches": {"rev-vdW-DF2": {"lowest site": {"nearest_neighbours_A": "1 N at 1.99, 1 Ga at 2.57", "size_of_the_adatom's_moment_muB": 4.76}, "saddle of the easiest hop": {"nearest_neighbours_A": "2 N at 2.18, 1 Ga at 2.52, 1 N at 2.83, 2 Ga at 3.00", "size_of_the_adatom's_moment_muB": 4.65}}, "PBEsol": {"lowest site": {"nearest_neighbours_A": "1 N at 1.96, 1 Ga at 2.54", "size_of_the_adatom's_moment_muB": 4.75}, "saddle of the easiest hop": {"nearest_neighbours_A": "2 N at 2.17, 1 Ga at 2.45, 1 N at 2.64, 2 Ga at 2.87", "size_of_the_adatom's_moment_muB": 4.59}}}, "clean_surface": {"band_edges_on_a_Γ_centred_2x2_mesh_from_the_vacuum_eV": {"r²SCAN+rVV10": [-5.87, -3.9], "HSE06+D3(BJ)": [-6.27, -3.46]}, "the_same_at_the_k_points_of_the_adatom's_runs,_which_can_miss_the_edges": {"r²SCAN+rVV10": [-5.87, -3.91], "HSE06+D3(BJ)": [-6.27, -3.46]}}, "free_atom": {"moment_muB": {"r²SCAN+rVV10": 5.0, "rev-vdW-DF2": 5.0, "PBEsol": 5.0, "HSE06+D3(BJ)": 5.0}}, "notes_on_the_results": {"doubts": ["The search met a structure in which the atom has gone beneath the surface, or displaced or reacted with its atoms, and which is 0.60 eV lower in r²SCAN+rVV10. So any barriers are those of a metastable adatom, and the barrier to that structure, which wasn't calculated, may be lower."]}, "run_times": ["r²SCAN+rVV10 relaxation of a clean slab (96 atoms): 100 s on 16 vCPUs (AMD EPYC).", "search for sites and paths on the learned potential PET-OMat-S v1.0.0 (97 atoms): 128 s on 8 vCPUs (Intel Xeon).", "r²SCAN+rVV10 single points that steer the search in the DFT code, 12 runs (97 atoms): 89 to 492 s each on 16 vCPUs (AMD EPYC, AMD EPYC 9755, Intel Xeon, Intel Xeon 6975P-C).", "search for sites and paths on the learned potential PET-OMat-S v1.0.0, corrected to the DFT points so far, 31 runs (97 atoms): 121 to 689 s each on 8 vCPUs (AMD EPYC, Intel Xeon).", "r²SCAN+rVV10 points that settle a minimum, and its search for lower states, in the DFT code, 3 runs (97 atoms): 518 to 556 s each on 16 vCPUs (AMD EPYC, Intel Xeon).", "r²SCAN+rVV10 points that settle a saddle, and its search for lower states, in the DFT code, 8 runs (97 atoms): 231 to 4,610 s each on 16 vCPUs (AMD EPYC, Intel Xeon, Intel Xeon 6975P-C).", "r²SCAN+rVV10 single point of a clean slab, with the search for lower states, in the DFT code (96 atoms): 75 s on 16 vCPUs (AMD EPYC).", "r²SCAN+rVV10 states of a free atom in the DFT code (1 atoms): 39 s on 8 vCPUs (AMD EPYC).", "r²SCAN+rVV10 single point of a clean slab, for its band edges, in the DFT code (96 atoms): 11 s on one H200.", "r²SCAN+rVV10 single points for the adatom's vibrations in the DFT code, 2 runs (97 atoms): 238 to 253 s each on 16 vCPUs (AMD EPYC).", "rev-vdW-DF2 relaxation of a clean slab, 2 runs (96 atoms): 28 to 140 s each on 16 vCPUs (AMD EPYC).", "rev-vdW-DF2 single point of a clean slab, with the search for lower states, in the DFT code (96 atoms): 91 s on 16 vCPUs (AMD EPYC).", "rev-vdW-DF2 states of a free atom in the DFT code (1 atoms): 78 s on 8 vCPUs (Intel Xeon).", "rev-vdW-DF2 points that settle a minimum, and its search for lower states, in the DFT code, 2 runs (97 atoms): 355 to 514 s each on 16 vCPUs (AMD EPYC, Intel Xeon).", "rev-vdW-DF2 points that settle a saddle, and its search for lower states, in the DFT code, 5 runs (97 atoms): 246 to 1,302 s each on 16 vCPUs (AMD EPYC, Intel Xeon).", "rev-vdW-DF2 single points that steer the search in the DFT code, 7 runs (97 atoms): 125 to 907 s each on 16 vCPUs (AMD EPYC, Intel Xeon).", "rev-vdW-DF2 points that settle a saddle, and its search for lower states, in the DFT code, 2 runs (97 atoms): 105 to 120 s each on one H100.", "PBEsol relaxation of a clean slab, 2 runs (96 atoms): 22 to 100 s each on 16 vCPUs (AMD EPYC).", "PBEsol single point of a clean slab, with the search for lower states, in the DFT code (96 atoms): 62 s on 16 vCPUs (AMD EPYC).", "PBEsol states of a free atom in the DFT code (1 atoms): 24 s on 8 vCPUs (Intel Xeon).", "PBEsol points that settle a minimum, and its search for lower states, in the DFT code, 2 runs (97 atoms): 188 to 230 s each on 16 vCPUs (AMD EPYC, Intel Xeon).", "PBEsol points that settle a saddle, and its search for lower states, in the DFT code, 5 runs (97 atoms): 183 to 495 s each on 16 vCPUs (AMD EPYC, Intel Xeon).", "PBEsol single points that steer the search in the DFT code, 6 runs (97 atoms): 79 to 235 s each on 16 vCPUs (AMD EPYC, Intel Xeon).", "HSE06+D3(BJ) single point of a clean slab, with the search for lower states, in the DFT code (96 atoms): 38 s on one H200.", "HSE06+D3(BJ) states of a free atom in the DFT code (1 atoms): 58 s on 8 vCPUs (Intel Xeon).", "HSE06+D3(BJ) single point of a clean slab, for its band edges, in the DFT code (96 atoms): 11 s on one H200.", "HSE06+D3(BJ) single points, with the search for lower states, in the DFT code, 2 runs (97 atoms): 79 to 86 s each on one H100.", "r²SCAN+rVV10 points that settle a saddle, and its search for lower states, in the DFT code (97 atoms): 141 s on one H100.", "r²SCAN+rVV10 single points for the adatom's vibrations in the DFT code (97 atoms): 24 s on one H100.", "PBEsol points that settle a saddle, and its search for lower states, in the DFT code, 6 runs (97 atoms): 38 to 116 s each on one H100.", "PBEsol single points that steer the search in the DFT code, 8 runs (97 atoms): 15 to 25 s each on one H100.", "PBEsol points that settle a minimum, and its search for lower states, in the DFT code (97 atoms): 41 s on one H100."]}